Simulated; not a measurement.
{"series": "On SrF₂(111), one Sr atom takes one acnac after another", "what_changes": "their number", "about": "These values are gathered from the members' own records, and the series may have further members that aren't given here. A pair of members is compared in the methods that have both. The methods disagree on it if two put it in opposite orders, each by more than any stated margin, and it's otherwise too close to tell if one is within that margin. Signs are counted likewise. A percentage is null where the mean size is within the margin. Agreement between methods doesn't show that they're right.", "quantities": [{"quantity": "the energy to take up the last ligand from its acid, in eV", "methods_and_checks": ["A model of a step in thermal atomic layer etching. Materials and reagents are varied systematically, so this pair needn't be a known or workable etch. Each value is the energy of its equation's right side less the left, so a large positive one is a very unfavourable step. What isn't in square brackets is a gas. Each gas is the one written molecule, though some would condense or form dimers, as those of Al and Ga do strongly. Plane-wave PAW DFT, with no zero-point terms. Learned potentials proposed the structures, r²SCAN+rVV10 converged them, and any other method is a single point on those. RPBE has no dispersion term, so can put a state that dispersion binds, as it does a large adsorbed molecule, far too high. This sort missed our check against the temperatures at which chlorosilanes and TiCl₄ begin to etch fluoride powders, which tests only an order. Over 17 cases, the energy of an atom's whole removal from one flat face in r²SCAN+rVV10 put 28 of 38 like pairs (74%) in the measured order, where the mark was 75% and chance gives 50%. Those cases rest on seven slabs, and no other ligand or sort of surface was tested. With two or more ligands on the atom, one search alone can miss a far lower form. "], "members": [{"member": "1", "note": "[surface] + Hacnac → [Sr with 1 acnac] + HF. acnac is 4-iminopent-2-en-2-olate.", "r²SCAN+rVV10": 0.92, "HSE06-D3(BJ)": 0.73, "rev-vdW-DF2": 0.97, "RPBE": 1.47, "ωB97M-V": 0.85}, {"member": "2", "note": "[Sr with 1 acnac] + Hacnac → [Sr with 2 acnac] + HF. acnac is 4-iminopent-2-en-2-olate.", "r²SCAN+rVV10": 0.8, "HSE06-D3(BJ)": 0.7, "rev-vdW-DF2": 0.92, "RPBE": 1.9, "ωB97M-V": 0.69}], "agreement": {"margin": 0.03, "all methods but RPBE": {"on_each_member's_sign": {"agree": 2, "disagree": 0}, "on_each_pair's_order": {"agree": 0, "disagree": 0, "too_close_to_tell": 1}}, "all methods": {"on_each_member's_sign": {"agree": 2, "disagree": 0}, "on_each_pair's_order": {"agree": 0, "disagree": 1}}, "HSE06-D3(BJ) against r²SCAN+rVV10": {"on_each_member's_sign": {"agree": 2, "disagree": 0}, "on_each_pair's_order": {"agree": 0, "disagree": 0, "too_close_to_tell": 1}, "mean_difference": -0.145, "mean_absolute_difference_as_percent_of_the_mean_size": 16.9, "mean_absolute_difference_in_changes_between_members_as_percent_of_their_mean_size": 75.0}, "rev-vdW-DF2 against r²SCAN+rVV10": {"on_each_member's_sign": {"agree": 2, "disagree": 0}, "on_each_pair's_order": {"agree": 1, "disagree": 0}, "mean_difference": 0.085, "mean_absolute_difference_as_percent_of_the_mean_size": 9.9, "mean_absolute_difference_in_changes_between_members_as_percent_of_their_mean_size": 58.3}, "ωB97M-V against r²SCAN+rVV10": {"on_each_member's_sign": {"agree": 2, "disagree": 0}, "on_each_pair's_order": {"agree": 1, "disagree": 0}, "mean_difference": -0.09, "mean_absolute_difference_as_percent_of_the_mean_size": 10.5, "mean_absolute_difference_in_changes_between_members_as_percent_of_their_mean_size": 33.3}, "RPBE against r²SCAN+rVV10": {"on_each_member's_sign": {"agree": 2, "disagree": 0}, "on_each_pair's_order": {"agree": 0, "disagree": 1}, "mean_difference": 0.825, "mean_absolute_difference_as_percent_of_the_mean_size": 95.9, "mean_absolute_difference_in_changes_between_members_as_percent_of_their_mean_size": 458.3}}}, {"quantity": "the energy for the atom to leave with its ligands, in eV", "methods_and_checks": ["A model of a step in thermal atomic layer etching. Materials and reagents are varied systematically, so this pair needn't be a known or workable etch. Each value is the energy of its equation's right side less the left, so a large positive one is a very unfavourable step. What isn't in square brackets is a gas. Each gas is the one written molecule, though some would condense or form dimers, as those of Al and Ga do strongly. Plane-wave PAW DFT, with no zero-point terms. Learned potentials proposed the structures, r²SCAN+rVV10 converged them, and any other method is a single point on those. RPBE has no dispersion term, so can put a state that dispersion binds, as it does a large adsorbed molecule, far too high. This sort missed our check against the temperatures at which chlorosilanes and TiCl₄ begin to etch fluoride powders, which tests only an order. Over 17 cases, the energy of an atom's whole removal from one flat face in r²SCAN+rVV10 put 28 of 38 like pairs (74%) in the measured order, where the mark was 75% and chance gives 50%. Those cases rest on seven slabs, and no other ligand or sort of surface was tested. With two or more ligands on the atom, one search alone can miss a far lower form. "], "members": [{"member": "1", "note": "[Sr with 1 acnac] → [vacancy] + SrF(acnac).", "r²SCAN+rVV10": 5.83, "HSE06-D3(BJ)": 5.82, "rev-vdW-DF2": 5.26, "RPBE": 3.66, "ωB97M-V": 5.92}, {"member": "2", "note": "[Sr with 2 acnac] → [vacancy] + Sr(acnac)₂.", "r²SCAN+rVV10": 5.02, "HSE06-D3(BJ)": 5.05, "rev-vdW-DF2": 4.39, "RPBE": 1.87, "ωB97M-V": 5.15}], "agreement": {"margin": 0.03, "all methods but RPBE": {"on_each_member's_sign": {"agree": 2, "disagree": 0}, "on_each_pair's_order": {"agree": 1, "disagree": 0}}, "all methods": {"on_each_member's_sign": {"agree": 2, "disagree": 0}, "on_each_pair's_order": {"agree": 1, "disagree": 0}}, "HSE06-D3(BJ) against r²SCAN+rVV10": {"on_each_member's_sign": {"agree": 2, "disagree": 0}, "on_each_pair's_order": {"agree": 1, "disagree": 0}, "mean_difference": 0.01, "mean_absolute_difference_as_percent_of_the_mean_size": 0.4, "mean_absolute_difference_in_changes_between_members_as_percent_of_their_mean_size": 4.9}, "rev-vdW-DF2 against r²SCAN+rVV10": {"on_each_member's_sign": {"agree": 2, "disagree": 0}, "on_each_pair's_order": {"agree": 1, "disagree": 0}, "mean_difference": -0.6, "mean_absolute_difference_as_percent_of_the_mean_size": 11.1, "mean_absolute_difference_in_changes_between_members_as_percent_of_their_mean_size": 7.4}, "ωB97M-V against r²SCAN+rVV10": {"on_each_member's_sign": {"agree": 2, "disagree": 0}, "on_each_pair's_order": {"agree": 1, "disagree": 0}, "mean_difference": 0.11, "mean_absolute_difference_as_percent_of_the_mean_size": 2.0, "mean_absolute_difference_in_changes_between_members_as_percent_of_their_mean_size": 4.9}, "RPBE against r²SCAN+rVV10": {"on_each_member's_sign": {"agree": 2, "disagree": 0}, "on_each_pair's_order": {"agree": 1, "disagree": 0}, "mean_difference": -2.66, "mean_absolute_difference_as_percent_of_the_mean_size": 49.0, "mean_absolute_difference_in_changes_between_members_as_percent_of_their_mean_size": 121.0}}}, {"quantity": "the energy of the whole removal from this site, in eV", "methods_and_checks": ["A model of a step in thermal atomic layer etching. Materials and reagents are varied systematically, so this pair needn't be a known or workable etch. Each value is the energy of its equation's right side less the left, so a large positive one is a very unfavourable step. What isn't in square brackets is a gas. Each gas is the one written molecule, though some would condense or form dimers, as those of Al and Ga do strongly. Plane-wave PAW DFT, with no zero-point terms. Learned potentials proposed the structures, r²SCAN+rVV10 converged them, and any other method is a single point on those. RPBE has no dispersion term, so can put a state that dispersion binds, as it does a large adsorbed molecule, far too high. This sort missed our check against the temperatures at which chlorosilanes and TiCl₄ begin to etch fluoride powders, which tests only an order. Over 17 cases, the energy of an atom's whole removal from one flat face in r²SCAN+rVV10 put 28 of 38 like pairs (74%) in the measured order, where the mark was 75% and chance gives 50%. Those cases rest on seven slabs, and no other ligand or sort of surface was tested. With two or more ligands on the atom, one search alone can miss a far lower form. "], "members": [{"member": "1", "note": "[surface] + Hacnac → [vacancy] + SrF(acnac) + HF.", "r²SCAN+rVV10": 6.75, "HSE06-D3(BJ)": 6.55, "rev-vdW-DF2": 6.24, "RPBE": 5.13, "ωB97M-V": 6.76}, {"member": "2", "note": "[surface] + 2 Hacnac → [vacancy] + Sr(acnac)₂ + 2 HF.", "r²SCAN+rVV10": 6.74, "HSE06-D3(BJ)": 6.49, "rev-vdW-DF2": 6.29, "RPBE": 5.24, "ωB97M-V": 6.69}], "agreement": {"margin": 0.03, "all methods but RPBE": {"on_each_member's_sign": {"agree": 2, "disagree": 0}, "on_each_pair's_order": {"agree": 0, "disagree": 1}}, "all methods": {"on_each_member's_sign": {"agree": 2, "disagree": 0}, "on_each_pair's_order": {"agree": 0, "disagree": 1}}, "HSE06-D3(BJ) against r²SCAN+rVV10": {"on_each_member's_sign": {"agree": 2, "disagree": 0}, "on_each_pair's_order": {"agree": 0, "disagree": 0, "too_close_to_tell": 1}, "mean_difference": -0.225, "mean_absolute_difference_as_percent_of_the_mean_size": 3.3, "mean_absolute_difference_in_changes_between_members_as_percent_of_their_mean_size": null}, "rev-vdW-DF2 against r²SCAN+rVV10": {"on_each_member's_sign": {"agree": 2, "disagree": 0}, "on_each_pair's_order": {"agree": 0, "disagree": 0, "too_close_to_tell": 1}, "mean_difference": -0.48, "mean_absolute_difference_as_percent_of_the_mean_size": 7.1, "mean_absolute_difference_in_changes_between_members_as_percent_of_their_mean_size": null}, "ωB97M-V against r²SCAN+rVV10": {"on_each_member's_sign": {"agree": 2, "disagree": 0}, "on_each_pair's_order": {"agree": 0, "disagree": 0, "too_close_to_tell": 1}, "mean_difference": -0.02, "mean_absolute_difference_as_percent_of_the_mean_size": 0.4, "mean_absolute_difference_in_changes_between_members_as_percent_of_their_mean_size": null}, "RPBE against r²SCAN+rVV10": {"on_each_member's_sign": {"agree": 2, "disagree": 0}, "on_each_pair's_order": {"agree": 0, "disagree": 0, "too_close_to_tell": 1}, "mean_difference": -1.56, "mean_absolute_difference_as_percent_of_the_mean_size": 23.1, "mean_absolute_difference_in_changes_between_members_as_percent_of_their_mean_size": null}}}, {"quantity": "the energy of the whole removal from the bulk crystal, in eV", "methods_and_checks": ["A model of a step in thermal atomic layer etching. Materials and reagents are varied systematically, so this pair needn't be a known or workable etch. Each value is the energy of its equation's right side less the left, so a large positive one is a very unfavourable step. What isn't in square brackets is a gas. Each gas is the one written molecule, though some would condense or form dimers, as those of Al and Ga do strongly. Plane-wave PAW DFT, with no zero-point terms. Learned potentials proposed the structures, r²SCAN+rVV10 converged them, and any other method is a single point on those. RPBE has no dispersion term, so can put a state that dispersion binds, as it does a large adsorbed molecule, far too high. This sort missed our check against the temperatures at which chlorosilanes and TiCl₄ begin to etch fluoride powders, which tests only an order. Over 17 cases, the energy of an atom's whole removal from one flat face in r²SCAN+rVV10 put 28 of 38 like pairs (74%) in the measured order, where the mark was 75% and chance gives 50%. Those cases rest on seven slabs, and no other ligand or sort of surface was tested. With two or more ligands on the atom, one search alone can miss a far lower form. "], "members": [{"member": "1", "note": "[Sr's share of the crystal] + Hacnac → SrF(acnac) + HF.", "r²SCAN+rVV10": 4.59, "HSE06-D3(BJ)": 4.48, "rev-vdW-DF2": 4.22, "RPBE": 3.37, "ωB97M-V": 4.52}, {"member": "2", "note": "[Sr's share of the crystal] + 2 Hacnac → Sr(acnac)₂ + 2 HF.", "r²SCAN+rVV10": 4.58, "HSE06-D3(BJ)": 4.42, "rev-vdW-DF2": 4.27, "RPBE": 3.48, "ωB97M-V": 4.45}], "agreement": {"margin": 0.03, "all methods but RPBE": {"on_each_member's_sign": {"agree": 2, "disagree": 0}, "on_each_pair's_order": {"agree": 0, "disagree": 1}}, "all methods": {"on_each_member's_sign": {"agree": 2, "disagree": 0}, "on_each_pair's_order": {"agree": 0, "disagree": 1}}, "HSE06-D3(BJ) against r²SCAN+rVV10": {"on_each_member's_sign": {"agree": 2, "disagree": 0}, "on_each_pair's_order": {"agree": 0, "disagree": 0, "too_close_to_tell": 1}, "mean_difference": -0.135, "mean_absolute_difference_as_percent_of_the_mean_size": 2.9, "mean_absolute_difference_in_changes_between_members_as_percent_of_their_mean_size": null}, "rev-vdW-DF2 against r²SCAN+rVV10": {"on_each_member's_sign": {"agree": 2, "disagree": 0}, "on_each_pair's_order": {"agree": 0, "disagree": 0, "too_close_to_tell": 1}, "mean_difference": -0.34, "mean_absolute_difference_as_percent_of_the_mean_size": 7.4, "mean_absolute_difference_in_changes_between_members_as_percent_of_their_mean_size": null}, "ωB97M-V against r²SCAN+rVV10": {"on_each_member's_sign": {"agree": 2, "disagree": 0}, "on_each_pair's_order": {"agree": 0, "disagree": 0, "too_close_to_tell": 1}, "mean_difference": -0.1, "mean_absolute_difference_as_percent_of_the_mean_size": 2.2, "mean_absolute_difference_in_changes_between_members_as_percent_of_their_mean_size": null}, "RPBE against r²SCAN+rVV10": {"on_each_member's_sign": {"agree": 2, "disagree": 0}, "on_each_pair's_order": {"agree": 0, "disagree": 0, "too_close_to_tell": 1}, "mean_difference": -1.16, "mean_absolute_difference_as_percent_of_the_mean_size": 25.3, "mean_absolute_difference_in_changes_between_members_as_percent_of_their_mean_size": null}}}]}